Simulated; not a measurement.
{"material": "phosphorene on CdI₂", "family": "stacked monolayers of unlike semiconductors", "design": {"first": "CdI2", "second": "phosphorene"}, "what": "The band offsets of one monolayer on another. The barrier for an electron is the second sheet's conduction edge less the first's, and for a hole the first's valence edge less the second's. Where a sheet's two faces are of different elements, the one named last faces the other sheet. A polar sheet's free structure may be given either way up. No sheet's stability was tested. Structures are Cartesian, in Å.", "method": "Each free sheet is relaxed in r²SCAN+rVV10 within its structure type, after a rough relaxation in PBEsol. Its band edges against the vacuum are HSE06's, with r²SCAN's shift by spin–orbit coupling. A slightly strained common cell, relaxed in r²SCAN+rVV10, adds the dipole that joining makes. It stands for a twisted or incommensurate stack, on which the spacing and binding depend. The sheets' mixing of states and screening of each other are left out, as are excitons, and an alloy is one ordered cell. All is in VASP, without spin polarisation.", "check_against_measurements": {"summary": "No barrier for electrons was scored against a measurement in this family. Five between dichalcogenides of Mo, W or Pt were missed by 0.07 eV on average (Baranowski 2017, Li 2021, Catanzaro 2023, Zhao 2024, Zhang 2025). The one that was found for another sheet, from MoS₂ into BN, is converted from two measurements for holes that disagree (Xing 2020, Huberich 2026), and the calculation is 1.3 eV under their mean. The barrier for holes failed its check, mostly through doubtful measurements that it missed by up to 2.8 eV, as from WSe₂ into SnS₂ (Zribi 2019). It was 0.4 to 0.5 eV too small into BN from three dichalcogenides (Ulstrup 2019, Sushko 2020, Magorrian 2022), and 0.4 too large from MoSe₂ into PbI₂ (Xiao 2020). From WS₂ into GaS it is 0.97 eV, against 0.58 for stoichiometric GaS and 0.92 for a sulphur-poor film (Lu 2021). The least change below is a guess from those misses. No binding energy was checked.", "properties": {"barrier for electrons": {"bar": "unchecked", "least_change_taken_as_resolved": "0.6 eV"}}, "failed": {"barrier for holes": "an error in a change of 1.12 eV, against a bar of 0.35 and 1.07 for predicting no change, mostly through three doubtful measurements among nine"}}, "caution": "Some of these results are doubtful; see the notes after them.", "first": {"name": "CdI2", "formula": "CdI2", "structure_type": "octahedra, like CdI₂", "edges_against_the_facing_vacuum_eV": {"r2SCAN": {"valence": -6.634, "conduction": -3.728}, "HSE06": {"valence": -6.962, "conduction": -3.538}, "HSE06_with_spin_orbit_shift": {"valence": -6.631, "conduction": -3.515}}, "edges_in_this_cell's_zone": ["Γ", "M"], "gap_eV": 3.116, "least_direct_gap_eV": 3.469, "vacuum_rise_from_far_to_facing_side_eV": 0.0, "before_relaxing": {"symbols": ["I", "Cd", "I"], "cell": [[4.0469, 0.0, 0.0], [-2.02345, 3.504718, 0.0], [0.0, 0.0, 17.193598]], "positions": [[0.0, 2.336479, 7.0], [0.0, 0.0, 8.596799], [2.02345, 1.168239, 10.193598]]}, "relaxed": {"symbols": ["I", "Cd", "I"], "cell": [[4.252142, 0.0, 0.0], [-2.126071, 3.682463, 0.0], [0.0, 0.0, 17.452875]], "positions": [[-0.0, 2.454975, 7.0], [-0.0, 0.0, 8.726437], [2.126071, 1.227488, 10.452875]]}}, "second": {"name": "phosphorene", "formula": "P", "structure_type": "puckered, like black phosphorus", "edges_against_the_facing_vacuum_eV": {"r2SCAN": {"valence": -5.189, "conduction": -4.121}, "HSE06": {"valence": -5.442, "conduction": -3.887}, "HSE06_with_spin_orbit_shift": {"valence": -5.441, "conduction": -3.887}}, "edges_in_this_cell's_zone": ["0.09 Å⁻¹ from Γ", "Γ"], "gap_eV": 1.554, "least_direct_gap_eV": 1.555, "vacuum_rise_from_far_to_facing_side_eV": 0.0, "before_relaxing": {"symbols": ["P", "P", "P", "P"], "cell": [[3.2956, 0.0, 0.0], [0.0, 4.5368, 0.0], [0.0, 0.0, 16.0972]], "positions": [[0.0, 0.362944, 9.0972], [1.6478, 1.905456, 9.0972], [1.6478, 2.631344, 7.0], [0.0, -0.362944, 7.0]]}, "relaxed": {"symbols": ["P", "P", "P", "P"], "cell": [[3.280529, 0.0, 0.0], [0.0, 4.582374, 0.0], [0.0, 0.0, 16.082284]], "positions": [[0.0, 0.414175, 9.082284], [1.640265, 1.877012, 9.082284], [1.640265, 2.705361, 7.0], [0.0, 4.168199, 7.0]]}}, "alignment": "type I, with both carriers lowest in phosphorene", "barriers_from_first_into_second_eV": {"electron": -0.285, "hole": -1.277}, "stack": {"principal_strains": [[-0.0026, -0.0174], [0.0183, 0.0026]], "spacing_A": 3.653, "rigid_binding_meV_per_A2": 13.18, "rise_of_second_sheet_by_the_dipole_eV": 0.088, "before_relaxing": {"symbols": ["I", "Cd", "I", "I", "Cd", "I", "I", "Cd", "I", "I", "Cd", "I", "I", "Cd", "I", "I", "Cd", "I", "I", "Cd", "I", "I", "Cd", "I", "I", "Cd", "I", "I", "Cd", "I", "I", "Cd", "I", "I", "Cd", "I", "P", "P", "P", "P", "P", "P", "P", "P", "P", "P", "P", "P", "P", "P", "P", "P", "P", "P", "P", "P", "P", "P", "P", "P", "P", "P", "P", "P", "P", "P", "P", "P", "P", "P", "P", "P", "P", "P", "P", "P", "P", "P", "P", "P", "P", "P", "P", "P"], "cell": [[11.054862, 0.0, 0.0], [3.167104, 16.659389, 0.0], [0.0, 0.0, 23.081159]], "positions": [[11.06153, 12.957303, 7.0], [10.273087, 15.271107, 8.726437], [8.692869, 13.420063, 10.452875], [7.11265, 11.56902, 7.0], [6.324208, 13.882824, 8.726437], [4.743989, 12.031781, 10.452875], [10.269753, 8.792456, 7.0], [9.481311, 11.106259, 8.726437], [7.901093, 9.255216, 10.452875], [3.163771, 10.180738, 7.0], [2.375328, 12.494542, 8.726437], [11.849972, 10.643498, 10.452875], [6.320874, 7.404173, 7.0], [5.532432, 9.717977, 8.726437], [3.952213, 7.866933, 10.452875], [9.477977, 4.627608, 7.0], [8.689535, 6.941412, 8.726437], [7.109317, 5.090369, 10.452875], [2.371994, 6.015891, 7.0], [1.583552, 8.329695, 8.726437], [11.058196, 6.478651, 10.452875], [5.529098, 3.239326, 7.0], [4.740656, 5.55313, 8.726437], [3.160437, 3.702086, 10.452875], [8.686201, 0.462761, 7.0], [7.897759, 2.776565, 8.726437], [6.317541, 0.925521, 10.452875], [1.580218, 1.851044, 7.0], [0.791776, 4.164847, 8.726437], [10.26642, 2.313804, 10.452875], [7.904426, 15.733868, 7.0], [3.94888, 1.388282, 8.726437], [5.535765, 16.196628, 10.452875], [3.955547, 14.345585, 7.0], [0.0, 0.0, 8.726437], [12.641748, 14.808345, 10.452875], [11.682558, 15.06467, 13.998875], [10.798242, 13.040979, 13.998875], [11.154707, 12.288105, 16.081159], [13.298033, 11.652696, 16.081159], [8.654917, 13.676387, 13.998875], [7.770601, 11.652696, 13.998875], [8.127066, 10.899823, 16.081159], [10.270392, 10.264414, 16.081159], [10.626857, 9.51154, 13.998875], [9.742541, 7.487849, 13.998875], [10.099005, 6.734976, 16.081159], [12.242331, 6.099567, 16.081159], [5.627276, 12.288105, 13.998875], [4.74296, 10.264414, 13.998875], [5.099425, 9.511541, 16.081159], [7.242751, 8.876132, 16.081159], [7.599216, 8.123257, 13.998875], [6.7149, 6.099567, 13.998875], [7.071364, 5.346693, 16.081159], [9.21469, 4.711284, 16.081159], [9.571155, 3.95841, 13.998875], [8.686839, 1.934719, 13.998875], [9.043304, 1.181846, 16.081159], [11.18663, 0.546437, 16.081159], [2.599635, 10.899822, 13.998875], [12.770182, 8.876131, 13.998875], [2.071784, 8.123258, 16.081159], [4.21511, 7.487849, 16.081159], [4.571575, 6.734975, 13.998875], [3.687259, 4.711284, 13.998875], [4.043723, 3.958411, 16.081159], [6.187049, 3.323002, 16.081159], [6.543514, 2.570128, 13.998875], [5.659198, 0.546437, 13.998875], [9.182767, 16.452953, 16.081159], [11.326093, 15.817544, 16.081159], [1.543934, 5.346693, 13.998875], [11.71448, 3.323002, 13.998875], [1.016082, 2.570128, 16.081159], [3.159408, 1.93472, 16.081159], [3.515873, 1.181845, 13.998875], [5.798662, 15.817544, 13.998875], [6.155126, 15.06467, 16.081159], [8.298452, 14.429261, 16.081159], [3.655337, 16.452952, 13.998875], [13.825883, 14.429261, 13.998875], [3.127485, 13.676388, 16.081159], [5.270811, 13.040979, 16.081159]]}, "relaxed": {"symbols": ["I", "Cd", "I", "I", "Cd", "I", "I", "Cd", "I", "I", "Cd", "I", "I", "Cd", "I", "I", "Cd", "I", "I", "Cd", "I", "I", "Cd", "I", "I", "Cd", "I", "I", "Cd", "I", "I", "Cd", "I", "I", "Cd", "I", "P", "P", "P", "P", "P", "P", "P", "P", "P", "P", "P", "P", "P", "P", "P", "P", "P", "P", "P", "P", "P", "P", "P", "P", "P", "P", "P", "P", "P", "P", "P", "P", "P", "P", "P", "P", "P", "P", "P", "P", "P", "P", "P", "P", "P", "P", "P", "P"], "cell": [[11.054862, 0.0, 0.0], [3.167104, 16.659389, 0.0], [0.0, 0.0, 23.239127]], "positions": [[11.060461, 12.958468, 7.002636], [10.274368, 15.271994, 8.742314], [8.694718, 13.414109, 10.481751], [7.109572, 11.570196, 7.00267], [6.322323, 13.880496, 8.741548], [4.738093, 12.029939, 10.4898], [10.269986, 8.792951, 7.00335], [9.48109, 11.102485, 8.745807], [7.906518, 9.261731, 10.495296], [3.161752, 10.181936, 7.000449], [13.42862, 12.489339, 8.745325], [11.85153, 10.647405, 10.500003], [6.320464, 7.405101, 7.004059], [5.530005, 9.715449, 8.74702], [3.949319, 7.872306, 10.496506], [9.477546, 4.627868, 7.002553], [8.691584, 6.941862, 8.750759], [7.11213, 5.0818, 10.493542], [2.372512, 6.015803, 7.003359], [12.63801, 8.329536, 8.748585], [11.059511, 6.476138, 10.498899], [5.526458, 3.239522, 7.002464], [4.740609, 5.554446, 8.748046], [3.156754, 3.693938, 10.494483], [8.68575, 0.462754, 7.003162], [7.899811, 2.779481, 8.74595], [6.325194, 0.925964, 10.485509], [1.577591, 1.85186, 7.0], [0.79135, 4.167256, 8.749174], [10.270075, 2.309536, 10.497167], [7.903117, 15.734697, 7.00493], [3.947419, 1.393709, 8.743078], [5.53412, 16.200573, 10.482207], [3.955313, 14.346062, 7.003969], [0.000143, 0.00343, 8.741486], [12.643419, 14.805985, 10.484221], [11.687655, 15.067842, 14.147765], [10.788344, 13.045218, 14.136432], [11.166127, 12.284783, 16.211554], [2.236002, 11.652477, 16.216761], [8.660793, 13.679707, 14.160515], [7.761612, 11.656757, 14.140813], [8.136485, 10.895492, 16.217389], [10.261776, 10.267185, 16.218384], [10.631075, 9.510667, 14.140712], [9.729658, 7.489378, 14.143828], [10.109228, 6.73127, 16.21781], [1.179531, 6.102185, 16.217069], [5.639269, 12.292191, 14.153054], [4.740335, 10.266205, 14.135307], [5.109562, 9.512134, 16.216025], [7.234278, 8.879489, 16.229999], [7.602967, 8.119745, 14.156492], [6.704811, 6.10194, 14.159556], [7.079861, 5.339335, 16.230714], [9.205661, 4.713359, 16.21389], [9.578517, 3.959751, 14.132385], [8.676937, 1.934358, 14.138691], [9.053069, 1.181021, 16.217114], [0.122555, 0.548425, 16.213294], [2.611675, 10.89857, 14.136902], [1.704958, 8.877292, 14.133477], [2.078437, 8.120968, 16.215163], [4.2043, 7.49542, 16.225874], [4.582809, 6.733832, 14.155782], [3.685857, 4.713769, 14.153483], [4.053263, 3.956115, 16.226121], [6.178507, 3.322287, 16.218925], [6.550192, 2.567738, 14.138743], [5.647836, 0.543262, 14.154402], [9.190068, 16.449722, 16.233001], [11.316594, 15.821295, 16.224931], [1.558033, 5.34449, 14.139781], [0.652739, 3.325531, 14.138997], [1.022409, 2.5676, 16.218286], [3.147756, 1.939844, 16.213637], [3.525339, 1.17827, 14.13831], [5.795269, 15.811649, 14.155457], [6.164421, 15.064453, 16.232999], [8.289942, 14.430309, 16.239127], [3.667308, 16.448895, 14.136787], [2.762368, 14.429172, 14.143116], [3.135084, 13.67242, 16.221654], [5.261349, 13.044716, 16.229067]]}}, "notes_on_the_results": {"warnings": ["One barrier is too near zero for this method to settle the type of alignment."]}, "run_times": ["r²SCAN+rVV10 relaxation of a free sheet in VASP, on 8×8 k-points (3 atoms): 350 s on 16 vCPUs (AMD EPYC).", "r²SCAN and HSE06 bands of a free sheet in VASP, on 12×12 k-points (3 atoms): 135 s on 16 vCPUs (AMD EPYC).", "r²SCAN bands of a free sheet with spin–orbit coupling in VASP, on 24×24 k-points (3 atoms): 272 s on 16 vCPUs (AMD EPYC).", "r²SCAN+rVV10 relaxation of a free sheet in VASP, on 10×7 k-points (4 atoms): 327 s on 16 vCPUs (Intel Xeon).", "r²SCAN and HSE06 bands of a free sheet in VASP, on 14×10 k-points (4 atoms): 232 s on 16 vCPUs (AMD EPYC).", "r²SCAN bands of a free sheet with spin–orbit coupling in VASP, on 42×30 k-points (4 atoms): 852 s on 16 vCPUs (AMD EPYC).", "r²SCAN+rVV10 search for the stack's spacing in VASP, on 2×2 k-points (84 atoms): 1,593 s on 60 vCPUs (AMD EPYC).", "r²SCAN+rVV10 relaxation of the stack in VASP, on 2×2 k-points (84 atoms): 1,789 s on 60 vCPUs (AMD EPYC).", "r²SCAN+rVV10 energy and dipole of the stack in VASP, on 2×2 k-points (84 atoms): 645 s on 60 vCPUs (Intel Xeon).", "r²SCAN+rVV10 energy and dipole of the stack's lower sheet in VASP, on 2×2 k-points (36 atoms): 573 s on 60 vCPUs (AMD EPYC).", "r²SCAN+rVV10 energy and dipole of the stack's upper sheet in VASP, on 2×2 k-points (48 atoms): 232 s on 60 vCPUs (Intel Xeon)."]}